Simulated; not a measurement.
{"formula": "Mn2VAl", "space_group": "P4/mmm", "property": "Bader charges", "method": {"name": "r²SCAN, with Bader's analysis of the density", "program": "our DFT code", "known_error": "In our tests on over 100 crystals, our DFT code's and VASP's mean charges of an element differed by 0.01 e in the median, and by about 0.3 e at most, in perchlorates, where our DFT code's match a calculation with all the electrons."}, "notes": ["A Bader charge is not an oxidation state: in a salt it's usually smaller, and in an alloy it also counts how the atoms share the space.", "Our own script averages the atoms' charges, and gives any maximum of the density on a bond between two like atoms of a non-metal or metalloid to those atoms.", "Electrons between the atoms, as in an electride, count as an atom's unless the density has a maximum there.", "The remaining notes are on the crystal's structure and ground state.", "r²SCAN can give a metal moments that are too large, or that the real one lacks, and can choose the wrong order.", "r²SCAN's large moments on Mn made several metals' volumes over 5% too large in our tests."], "values": {"mean_charges_e": {"Mn": -0.49, "V": 0.57, "Al": 0.42}, "mean_basin_volumes_Å3": {"Mn": 15.6, "V": 12.2, "Al": 12.3}}, "structure": {"cell": {"a": 4.256, "c": 3.073}, "sites": [["Mn", "2e", 0, 0.5, 0.5], ["V", "1a", 0, 0, 0], ["Al", "1c", 0.5, 0.5, 0]], "relaxed_in": "r²SCAN", "starting_structure": "a calculated one from the Open Quantum Materials Database"}, "ground_state": {"method": "r²SCAN", "program": "our DFT code", "energy_above_hull_meV_per_atom": 22, "magnetic_order": "ferrimagnetic"}, "notes_on_the_results": {"notes": ["The remaining notes are on the crystal's structure and ground state.", "The crystal lies 22 meV per atom above another structure of this formula, one from the Materials Project in space group Fm-3m."]}, "run_times": {"this_property": ["Our DFT code, r²SCAN single point with Bader charges (4 atoms, 3,630 k-points, spin-polarised): 44 s on 4 vCPUs (AMD EPYC)."]}}